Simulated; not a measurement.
{"title": "Electromigration: the electrons' wind on dissolved Ta as it jumps into a vacancy of Mo", "method": "Plane-wave PAW DFT, at 570 eV with a Fermi–Dirac smearing of 0.1 eV and no spin–orbit coupling, in a cell of 64 sites at the cold lattice. r²SCAN relaxed this named jump's ends, from shaken starts, and its path, by a nudged elastic band of five images, and searched its start and top for lower electronic states. Other routes through the crystal weren't searched here. On a spline through that band, and with no further relaxation, 9 images (half of them by symmetry) gave self-consistent Hamiltonians on 5×5×5 k-points, which the program projected on s, p and d orbitals on 2×2×2. The highest energy is that of a parabola through the top three. The wind is from our own script, and not from that program. It sets each Hamiltonian into the infinite crystal, solves for the scattered waves at the Fermi level (broadened by 0.06 eV) to all orders, fills them as a current would with one relaxation time for all, and sums their work on the atom and its yielding neighbours. Between images it interpolates the Hamiltonians by a cubic, and takes more points of that wherever the force peaks. PBEsol, RPBE and LAK take the same path, scaled to each one's own volume of the crystal, and start from the same spin state. This is a jump in the bulk, whereas atoms in a thin line mostly move along its boundaries and faces. LAK's energies aren't given.", "our tests": "From cells of 64 sites to ones of 108 or 125, r²SCAN's K changed by 1 to 11% for the own atoms of Al, Cu and Mo, by 9 µΩ·cm (over half of a value near zero) for Rh's, and by 40% for Ni in NiAl. From about 100 sites to twice as many, it changed by 7% for that jump and by 4% for one of Al in CuAl2. Twice as many images changed it by 2% or less for Mn in Cu and Nb in Al3Nb, by 3 and 12 µΩ·cm (17% and nearly all, of values near zero) for Ir in IrAl and Rh in RhSi, and by 6 to 48% for Co in Cu, Rh, Ir, W and Co2Si, whose electronic state seems to switch on the way. A band of 11 images changed it by at most 5% in five crooked jumps, and twice the broadening raised Mo's by 11%. On unrelaxed jumps in PBEsol, a rough second route through the program's own linear response gave the force at the top within about 15% in Cu and Al and 35% in Mo. The single relaxation time is untested, and matters most where electrons and holes nearly cancel.", "lab check": "This method missed its lab check. Against 14 firmly measured effective charges times resistivities, nearly all in noble or simple metals, the main method had the wrong sign in 1 (sodium, whose cold cell distorted), and erred by a factor of 1.7 on average, with a wrong sign counted as tenfold. Against 14 less certain ones it had the wrong sign in 4, and the factor was 3.3. In transition metals its sign was wrong in 3 of 4. Most measurements include the direct force, and laboratories differ severalfold. We found none for Ru, Mo, Rh, Ir, W or a compound.", "host": {"formula": "Mo", "structure": "bcc", "space group": "Im-3m (229)", "a, b and c in r²SCAN, Å": [3.151, 3.151, 3.151]}, "jump": {"sites": "from the Mo site to another", "length, Å": 2.73, "in units of a, b and c": [0.5, 0.5, 0.5]}, "result": {"about": "K is the current's work over the whole jump, divided by the jump's length, the charge e and the current density. It's negative where the atom is pushed along the electrons' flow, towards the anode, and K over the metal's resistivity is the wind's part of this jump's effective charge Z*. The field's direct force isn't in it. An element's measured Z* combines all the jumps that carry it through the crystal, and a solute's also has the flow of vacancies around it.", "the wind's coefficient K, in µΩ·cm, for a current along the jump": {"r²SCAN": 81, "PBEsol": 83, "RPBE": 86, "LAK": 84}, "K with the Fermi level 0.05 eV lower and higher, in r²SCAN": [78, 84], "direction": "As calculated, with the current along the jump, the wind pushes it against the electrons' flow in each method, and their range is 6% of their mean. K's real sign may be the opposite, since this method often had the wrong sign against the few, uncertain measurements in transition metals.", "the size of its mean force at 10 MA/cm², in r²SCAN, eV/µm": 0.081, "the highest energy over the start, with no current, eV": {"r²SCAN": 1.42, "PBEsol": 1.3, "RPBE": 1.25}, "rates": {"about": "The common logarithm of (kT/h) exp(−E/kT), per second, for this jump once the vacancy is there, with the highest energy as E. The prefactor is assumed, so it may be a power of ten or two off. In our tests, larger cells changed such barriers by up to 7%, or by up to about 2.5 powers of ten at 105 °C.", "105 °C": {"r²SCAN": -6.0, "PBEsol": -4.4, "RPBE": -3.8}, "400 °C": {"r²SCAN": 2.5, "PBEsol": 3.4, "RPBE": 3.8}}}, "along the path, in r²SCAN": {"the atom's progress along the jump at each image, Å": [0.07, 0.36, 0.68, 1.03, 1.36, 1.7, 2.05, 2.37, 2.66], "energy at each image, eV": [0.0, 0.29, 0.94, 1.37, 1.42, 1.37, 0.94, 0.29, 0.0], "K in each stretch between images, µΩ·cm": [144, 47, 49, 108, 108, 49, 47, 145], "its nearest atoms in r²SCAN, Å": {"at the start": ["2 Mo at 2.72", "1 Mo at 2.73", "3 Mo at 2.76", "1 Mo at 2.83", "2 Mo at 3.10", "1 Mo at 3.11", "3 Mo at 3.19"], "at the top": ["6 Mo at 2.70"]}, "the whole defect's resistivity, µΩ·cm per at.%": {"by our script, with Ziman's formula, along the jump": {"at the start": 7.7, "at the middle image": 10.8}, "at the start, as a mean over directions": {"by that formula": 7.94, "by the program's own solver, in r²SCAN": 6.18}}}, "series": ["The electrons' wind on dissolved Ta in conductors for wiring", "The electrons' wind on atoms that jump 2.73 Å into a vacancy of Mo"], "structures, in r²SCAN": {"crystal": {"primitive vectors, Å": [[-1.5755, 1.5755, 1.5755], [1.5755, -1.5755, 1.5755], [1.5755, 1.5755, -1.5755]], "atoms, Å": ["Mo 0 0 0"], "supercell, in primitive vectors": [[4, 0, 0], [0, 4, 0], [0, 0, 4]]}, "the jump's two sites, Å": [[0.0, 0.0, 0.0], [1.5755, 1.5755, 1.5755]], "the atom and its nearest at the start, from its first site": ["Ta 0.042 0.043 0.042", "Mo 1.597 1.598 -1.566", "Mo -1.566 1.598 1.597", "Mo 1.598 -1.567 1.598", "Mo 1.583 -1.579 -1.578", "Mo -1.579 -1.579 1.583", "Mo -1.579 1.584 -1.579", "Mo -1.591 -1.591 -1.591", "Mo 3.146 0.008 0.008", "Mo 0.006 3.147 0.007", "Mo 0.008 0.006 3.147", "Mo -3.144 -0.001 -0.002", "Mo 0 -3.144 -0.001", "Mo 0 0.001 -3.144", "Mo 0.019 3.14 3.139", "Mo 3.141 3.143 0.017", "Mo 3.142 0.018 3.141"], "the atom and its nearest at the top, from its first site": ["Ta 0.788 0.788 0.788", "Mo 1.611 1.613 -1.643", "Mo -0.035 -0.038 3.219", "Mo 3.219 -0.036 -0.039", "Mo -1.644 1.612 1.614", "Mo 1.611 -1.644 1.614", "Mo -0.036 3.22 -0.039", "Mo 1.568 -1.54 -1.539", "Mo 0.007 3.116 3.114", "Mo -1.542 1.57 -1.54", "Mo 3.117 0.006 3.115", "Mo -1.541 -1.542 1.568", "Mo 3.117 3.118 0.008", "Mo 0.001 -3.101 0", "Mo -3.102 0.001 -0.001", "Mo 4.677 1.574 1.577", "Mo 1.575 4.677 1.575", "Mo 1.576 1.575 4.677", "Mo 0 0.001 -3.102", "Mo 3.148 3.147 3.149", "Mo -1.572 -1.572 -1.574"]}, "run_times": ["r²SCAN relaxation of the perfect crystal (1 atoms): 5 s on 8 vCPUs (AMD EPYC).", "r²SCAN relaxations and nudged elastic band in the DFT code (63 atoms): 4,470 s on 16 vCPUs (AMD EPYC).", "r²SCAN single points along a jump, with their models in local orbitals, in the DFT code (63 atoms): 1,480 s on 16 vCPUs (Intel Xeon Platinum 8488C).", "PBEsol stresses of the perfect crystal, for its volume, in the DFT code (1 atoms): 10 s on 8 vCPUs (AMD EPYC).", "PBEsol single points along a jump, with their models in local orbitals, in the DFT code (63 atoms): 563 s on 16 vCPUs (AMD EPYC).", "RPBE stresses of the perfect crystal, for its volume, in the DFT code (1 atoms): 6 s on 8 vCPUs (AMD EPYC).", "RPBE single points along a jump, with their models in local orbitals, in the DFT code (63 atoms): 3,335 s on 16 vCPUs (Intel Xeon).", "LAK stresses of the perfect crystal, for its volume, in the DFT code (1 atoms): 7 s on 8 vCPUs (AMD EPYC).", "LAK single points along a jump, with their models in local orbitals, in the DFT code (63 atoms): 1,153 s on 16 vCPUs (AMD EPYC).", "r²SCAN residual resistivity in the DFT code (63 atoms): 154 s on 16 vCPUs (Intel Xeon)."]}